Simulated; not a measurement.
{"material": "amorphous Si₇₈Zr₂₂ oxynitride with 76% N", "nominal_atomic_percent": {"N": 44.97, "O": 14.2, "Si": 31.85, "Zr": 8.98}, "how_its_cells_were_made": "The learned potential PET-MAD-S 1.6 cooled 6 melts of about 98 atoms (starting temperature 3900 to 4100 K) at 86 to 90 K/ps, with its pressure corrected to DFT's, to 45% of their starting temperature, and then to 300 K in a few ps. VASP, in r²SCAN+rVV10 without spin, then relaxed each glass's atoms and volume at 0 K. Springs kept the hot anions from pairing. So fast a quench leaves more disorder than a real glass has, and the composition may really crystallise or unmix.", "cell": "Number 3 of 6. One cell's values scatter about the glass's.", "atoms_in_the_cell": {"N": 44, "O": 14, "Si": 31, "Zr": 9}, "structure": {"method": "A learned potential's quench, last relaxed in r²SCAN+rVV10 by our DFT code.", "cubic_cell_side_angstrom": 10.548, "positions_angstrom": {"N": [[10.24, 3.54, 0.16], [0.78, 0.44, 9.14], [8.07, 10.55, 8.97], [6.18, 7.47, 3.23], [1.82, 8.41, 2.69], [5.22, 2.26, 1.49], [7.29, 4.59, 7.89], [9.31, 0.98, 0.47], [7.96, 8.03, 7.92], [3.72, 0.24, 9.2], [8.82, 0.52, 4.94], [6.42, 6.69, 5.87], [2.58, 9.76, 7.07], [2.13, 6.6, 6.19], [4.91, 4.13, 9.77], [0.61, 7.15, 8.59], [5.33, 8.95, 7.62], [6.19, 2.24, 9.08], [0.46, 4.47, 7.56], [8.82, 2.33, 2.76], [4.64, 3.2, 3.88], [4.27, 0.47, 3.26], [6.52, 1.11, 6.85], [0.19, 6.8, 0.98], [8.98, 2.19, 8.39], [8.87, 8.66, 0.04], [6.8, 9.3, 5.35], [6.63, 1.17, 4.05], [10.22, 9.42, 7.17], [7.71, 6.44, 1.24], [1.44, 5.81, 3.51], [9.04, 4.86, 2.71], [2.35, 10.48, 0.93], [0.58, 9.36, 4.73], [4.33, 5.46, 1.55], [2.12, 5.17, 10.3], [2.47, 4.02, 5.03], [1.74, 3.42, 2.13], [5.21, 4.08, 6.6], [10.54, 3.48, 4.57], [4.23, 5.79, 4.28], [7.9, 4.56, 5.02], [7.64, 10.16, 2.28], [0.6, 1.03, 6.42]], "O": [[6.44, 4.77, 2.74], [9.91, 6.73, 6.49], [4.47, 6.69, 9.88], [9.03, 6.03, 9.64], [2.28, 2.34, 10.48], [9.75, 7.4, 3.39], [4.36, 8.71, 1.42], [6.27, 8.59, 10.16], [1.43, 0.8, 3.31], [3.45, 2.07, 6.36], [2.35, 7.99, 10.49], [10.21, 9.77, 2.13], [7.57, 3.53, 0.6], [4.28, 8.41, 4.78]], "Si": [[1.24, 4.09, 3.58], [4.06, 3.35, 5.52], [10.18, 10.38, 5.68], [2.72, 8.89, 1.32], [9.59, 0.87, 9.32], [7.43, 1.4, 8.25], [5.8, 2.87, 0.08], [5.25, 7.09, 4.62], [9.2, 2.54, 1.08], [2.59, 5.72, 4.81], [1.26, 6.74, 10.16], [6.67, 8.26, 6.74], [1.06, 10.4, 7.56], [9.11, 6.98, 0.39], [0.88, 9.84, 3.16], [8.93, 9.97, 1.19], [4.8, 4.71, 3.0], [1.36, 3.7, 0.48], [8.98, 3.7, 3.95], [3.86, 5.28, 10.48], [0.63, 7.05, 2.65], [9.7, 7.88, 7.66], [6.8, 4.94, 6.28], [7.72, 4.81, 1.69], [0.78, 6.1, 7.18], [8.18, 0.86, 3.34], [7.19, 0.4, 5.52], [7.68, 8.96, 9.36], [5.8, 3.8, 8.27], [2.26, 0.72, 9.99], [5.33, 1.82, 3.14]], "Zr": [[2.35, 8.6, 5.49], [9.27, 4.25, 8.74], [1.03, 2.96, 6.26], [8.07, 6.47, 3.82], [4.43, 0.45, 7.33], [5.78, 9.62, 3.41], [5.7, 7.1, 1.2], [4.36, 8.71, 9.31], [2.83, 1.54, 2.12]]}}, "density": {"method": "The volume that VASP's r²SCAN+rVV10 gave after the learned potential's quench.", "known_error": "It was 4% from the measured density (root mean square) in 45 oxide glasses and dense films.", "g_per_cm3": 3.58}, "thermal_conductivity": {"method": "Calculated by the harmonic theory of Allen and Feldman, in r²SCAN+rVV10 without spin, by our plane-wave PAW DFT code. That relaxed the cell's atoms again at its volume, to 0.003 eV/Å, and found its force constants by perturbation theory, at 500 eV and Γ. They were interpolated to 4×4×4 wavevectors, with the long-ranged forces of the Born charges. A mode's diffusivity sums its couplings to the others by the heat flux, and we gave that sum's delta function a Gaussian's standard deviation of 1.7 meV, which is four spacings of the lower half of the modes. The modes have Bose–Einstein statistics, and the structure is frozen at every temperature. Anharmonicity, the long free paths of sound waves, any electrons' heat and a film's interfaces are left out.", "known_error": "It usually reads low, and it failed its check on films. For about 55 bulk oxide glasses at room temperature, it gave a median 0.8 of the measured value, and 0.65 to 1.1 for eight in ten. About a quarter of those were measured as diffusivities, which we multiplied by our own heat capacities. For 19 oxide and nitride films the median was 0.8 too, but that range was 0.5 to 1.6, and it predicted the changes between one laboratory's films no better than assuming none. In–Zn and In–Ga–Zn oxides read 0.45 to 0.75, and no oxide of Hf or Zr could be checked. Other temperatures are nearly unchecked, and the cold values can be much lower still, as Si₃N₄'s was at 100 K.", "at_300_k_w_per_m_k": 1.07, "along_x_y_and_z_at_300_k_w_per_m_k": [1.02, 1.06, 1.15], "by_temperature_w_per_m_k": {"100 K": 0.43, "150 K": 0.663, "200 K": 0.839, "250 K": 0.972, "300 K": 1.07, "400 K": 1.21, "500 K": 1.29, "600 K": 1.35}}, "dielectric_response": {"method": "Perturbation theory in r²SCAN+rVV10 by our DFT code, on a shifted 2×2×2 mesh, with the ions' part from the harmonic modes at Γ. One soft mode can dominate that part in a cell.", "known_error": "These weren't themselves checked against measurements. In 356 oxide cells both constants were a median 2% above those of a method in VASP, whose static constant erred by about 25% against measured oxides. That one was 1.6 to 1.8 times too high for five of nine films with much La or Zr, and only 0.4 to 0.6 of the four highest measured constants, those of Nb₂O₅, SrTa₂O₆, LaLuO₃ and a bismuth borate.", "electronic_dielectric_constant": 4.42, "static_dielectric_constant": 11.4, "mean_born_charges_e": {"N": -2.58, "O": -2.27, "Si": 3.38, "Zr": 4.49}}, "run_times": ["r²SCAN+rVV10 relaxation, perturbation theory with a field and Allen–Feldman sums in our DFT code (98 atoms): 358 s on 16 vCPUs (AMD EPYC)."]}